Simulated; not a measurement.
{"formula": "PtCu15Zn4", "space_group": "P4/mmm", "property": "electric field gradients and quadrupole couplings", "method": {"name": "r²SCAN", "program": "dft", "known_error": "These runs use's own PAW data, which differ from the ground state's."}, "notes": ["The gradients are for atoms at rest. Vzz is the tensor's principal value of largest size. A coupling is the size of eQVzz/h, for the isotope's tabulated quadrupole moment Q (Stone, IAEA, INDC(NDS)-0833, 2021). A site's number counts its element's sites in the structure's order.", "Spin–orbit coupling is left out, which can move the gradients at and beside Pt. In our tests it moved some heavy elements' by next to nothing, and Bi's in Bi₂Se₃ by over half.", "We haven't compared a gradient at Pt with measurement, so the known error doesn't cover it."], "caution": "Some of these results are doubtful; see the notes after them.", "structure": {"cell": {"a": 3.649, "c": 18.078}, "sites": [["Pt", "1a", 0, 0, 0], ["Cu", "1c", 0.5, 0.5, 0], ["Cu", "2e", 0, 0.5, 0.5], ["Cu", "2h", 0.5, 0.5, 0.2032], ["Cu", "2h", 0.5, 0.5, 0.4013], ["Cu", "4i", 0, 0.5, 0.1032], ["Cu", "4i", 0, 0.5, 0.3015], ["Zn", "2g", 0, 0, 0.2011], ["Zn", "2g", 0, 0, 0.4004]], "relaxed_in": "r²SCAN", "starting_structure": "a calculated one from the Alexandria database"}, "values": {"sites": {"Pt": {"Vzz_1e21_V_per_m2": 1.27, "asymmetry": 0.0, "Vzz_axis": "along c"}, "Cu1": {"Vzz_1e21_V_per_m2": 3.65, "asymmetry": 0.0, "isotope": "63Cu", "quadrupole_coupling_size_MHz": 19.4, "highest_NQR_line_MHz": 9.72}, "Cu2": {"Vzz_1e21_V_per_m2": -2.12, "asymmetry": 0.09, "isotope": "63Cu", "quadrupole_coupling_size_MHz": 11.3, "highest_NQR_line_MHz": 5.64}, "Cu3": {"Vzz_1e21_V_per_m2": -1.74, "asymmetry": 0.0, "isotope": "63Cu", "quadrupole_coupling_size_MHz": 9.25, "highest_NQR_line_MHz": 4.62}, "Cu4": {"Vzz_1e21_V_per_m2": -1.96, "asymmetry": 0.0, "isotope": "63Cu", "quadrupole_coupling_size_MHz": 10.4, "highest_NQR_line_MHz": 5.21}, "Cu5": {"Vzz_1e21_V_per_m2": 0.84, "asymmetry": 0.82, "isotope": "63Cu", "quadrupole_coupling_size_MHz": 4.45, "highest_NQR_line_MHz": 2.46}, "Cu6": {"Vzz_1e21_V_per_m2": -1.92, "asymmetry": 0.09, "isotope": "63Cu", "quadrupole_coupling_size_MHz": 10.2, "highest_NQR_line_MHz": 5.11}, "Zn1": {"Vzz_1e21_V_per_m2": -0.06, "asymmetry": 0.0, "isotope": "67Zn", "quadrupole_coupling_size_MHz": 0.186, "highest_NQR_line_MHz": 0.056}, "Zn2": {"Vzz_1e21_V_per_m2": null}}}, "ground_state": {"method": "r²SCAN", "program": "dft", "energy_above_hull_meV_per_atom": 22, "magnetic_order": "none"}, "notes_on_the_results": {"notes": ["In 10²¹ V/m², Vzz comes out as +0.18 (asymmetry 0.00) at Zn2. That isn't given as a value, since it changes much with the k-points.", "By Löwdin's projections in the DFT code, Pt's d orbitals hold 9.30 electrons, and dxy + dx²−y² − (dxz + dyz)/2 − dz² is 0.00, with z along the axis of Vzz. These counts move charge from anions to cations, so they compare only between sites with like neighbours, and to about 0.03 electron. A positive imbalance makes Vzz more positive, but uneven p orbitals, which aren't counted, often outweigh it.", "The gradient at Pt is what is left of large parts that cancel.", "At Cu1, Cu2, Cu3, Cu4, Cu5, Cu6 and Zn1, a coarser mesh of k-points may change the gradient by up to a quarter, or by 0.04 × 10²¹ V/m² where it is small.", "Where the asymmetry is near 1, Vzz's sign and axis say little."]}, "run_times": {"this_property": ["r²SCAN single point with electric field gradients (20 atoms, 784 k-points): 90 s on 4 vCPUs (Intel Xeon).", "r²SCAN single point with electric field gradients on a coarser k-mesh as a check (20 atoms, 392 k-points): 95 s on 4 vCPUs (Intel Xeon).", "r²SCAN single point (20 atoms, 900 k-points): 80 s on 16 vCPUs (Intel Xeon).", "Together these used 34 vCPU-minutes."]}}